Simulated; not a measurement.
{"formula": "PuNiGa", "space_group": "P-62m", "property": "altermagnetism and spin splitting", "method": {"name": "r²SCAN", "program": "dft", "known_error": "Its classing of a given order agreed with a second analysis for all 137 antiferromagnets in our tests, so it is as sure as the calculated order and structure."}, "notes": ["These values belong to the calculated collinear order, which may well not be the real one, and another order would have others.", "The values leave out spin–orbit coupling.", "The remaining notes are on the crystal's structure and ground state.", "A partly filled 5f shell has several states in r²SCAN, and a calculation can end in one that is up to 0.1 eV per atom above the lowest, with another gap and another ranking of the magnetic orders. In our tests, r²SCAN's volumes for metals with moments on plutonium ran from 6% too small to 10% too large.", "The moments on plutonium are the spins alone, without the orbital moment, which opposes the spin and is usually as large or larger. The real moments on plutonium, and their order, may be quite different, and in many such metals they vanish. With five 5f electrons plutonium's real moment is about 1 μB at most, and with six it is zero, so a larger spin here doesn't mean a larger real moment.", "DFT can miss strong correlation in the 5f bands of plutonium, so the real states at the Fermi level may be quite different.", "r²SCAN can give a metal moments that are too large, or that the real one lacks, and can choose the wrong order."], "caution": "The crystal's structure or ground state is in some doubt; see the notes after the results.", "values": {"is_altermagnet": false, "largest_spin_moment_within_a_sphere_μB": 4.67}, "structure": {"cell": {"a": 6.795, "c": 3.95}, "sites": [["Pu", "3f", 0.4295, 0, 0], ["Ni", "1a", 0, 0, 0], ["Ni", "2d", "1/3", "2/3", 0.5], ["Ga", "3g", 0.7673, 0, 0.5]], "relaxed_in": "r²SCAN", "starting_structure": "a calculated one from the Materials Project"}, "ground_state": {"method": "r²SCAN", "program": "dft", "energy_above_hull_meV_per_atom": 0, "magnetic_order": "antiferromagnetic"}, "notes_on_the_results": {"notes": ["In the calculated order, spins are opposed in 2/3 of the Pu–Pu pairs at 3.50 Å and in all at 3.95 Å. The real crystal's pattern can be another.", "It isn't an altermagnet, since a translation takes one spin's atoms to the other's, which makes the two spins' bands the same at every k-point. None of the orders that were searched is one.", "The remaining notes are on the crystal's structure and ground state.", "In its magnetic order, a distortion shifts atoms by up to 0.03 Å, which is averaged out in the structure that is given.", "Spin–orbit coupling takes the ground state's density of states at the Fermi level from 0.83 to 0.64 per eV per atom. So large a change may come from a sharp peak, and is then unreliable."]}}